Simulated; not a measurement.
{"formula": "KFeHBP2O9", "space_group": "P-1", "property": "band gap and magnetic moments under pressure", "method": {"name": "r²SCAN+U (U = 2.5 eV on Fe), from cells of slightly less and more volume with the shape and atoms relaxed, at 0 K", "program": "dft", "known_error": "In our tests of r²SCAN on nine mostly stiff crystals without moments, the gap's dE/d ln V was on average 1.0 eV from the measured one and its dE/dP 7 meV per GPa, though a soft crystal's error per GPa can be many times that, and those tests say nothing of a magnet's slopes."}, "notes": ["The remaining notes are on the crystal's structure and ground state.", "In our tests on oxides, the gap in r²SCAN with a U missed measured ones by 0.5 eV on average, and was about as often too wide as too narrow.", "r²SCAN+U can choose the wrong magnetic order, or give one to a crystal that really has none."], "caution": "Some of these results are doubtful; see the notes after them.", "structure": {"cell": {"a": 5.168, "b": 8.07, "c": 8.355, "alpha": 87.28, "beta": 80.22, "gamma": 86.6}, "sites": [["K", "2i", 0.2231, 0.3248, 0.1121], ["Fe", "2i", 0.2329, 0.8037, 0.1904], ["H", "2i", 0.035, 0.8411, 0.4947], ["B", "2i", 0.3788, 0.7361, 0.5534], ["P", "2i", 0.2811, 0.9389, 0.8134], ["P", "2i", 0.2998, 0.4207, 0.6982], ["O", "2i", -0.0082, 0.0055, 0.2241], ["O", "2i", 0.05, 0.3578, 0.798], ["O", "2i", 0.2109, 0.811, 0.4412], ["O", "2i", 0.2298, 0.6047, 0.6519], ["O", "2i", 0.2511, 0.8043, 0.9511], ["O", "2i", 0.3711, 0.325, 0.5381], ["O", "2i", 0.4484, 0.8566, 0.6615], ["O", "2i", 0.4332, 0.0826, 0.8515], ["O", "2i", 0.4715, 0.5907, 0.2077]], "relaxed_in": "r²SCAN+U (U = 2.5 eV on Fe)", "starting_structure": "a calculated one from the Materials Project"}, "values": {"gap_slope_with_pressure_meV_per_GPa": null, "gap_slope_with_log_volume_eV": null, "least_direct_gap_slope_with_log_volume_eV": -2.16, "log_moment_slope_with_log_volume": 0.01, "hydrostatic_bulk_modulus_GPa": 64.4}, "ground_state": {"method": "r²SCAN+U", "program": "dft", "energy_above_hull_meV_per_atom": 0, "band_gap_eV": 3.03, "magnetic_order": "antiferromagnetic"}, "notes_on_the_results": {"notes": ["With 2% less and more volume (steps of 0.02 in ln V), and the shape and atoms relaxed, in the same magnetic order, the pressure changes by +1.36 and −1.21 GPa, which is a bulk modulus of 64.4 GPa. Each 1% of volume changes a by 0.27%, b by 0.56% and c by 0.18%, and the angles too.", "The r²SCAN+U gap changes by +39 meV when squeezed and by −47 meV when stretched. Those make no single slope, as the bottom of the conduction bands moves to another k-point when squeezed. The squeezed side alone gives a dE/d ln V of −1.93 eV and the stretched side −2.37, and neither counts as a result.", "The least direct gap changes by +40 meV when squeezed and by −47 meV when stretched, so its dE/d ln V is −2.16 eV and its dE/dP is 33.5 meV per GPa.", "The integral of the spin density's size, which is 0.33 μB per atom, changes by −0.01% when squeezed and by +0.01% when stretched, so d ln m/d ln V is 0.01."]}, "run_times": {"this_property": ["r²SCAN+U relaxation in a fixed cell, 11 runs (60 atoms, 60 k-points, spin-polarised): from 2.4 min (4 steps) to 4.5 min (6 steps) on 16 vCPUs (AMD EPYC), summing to 37 min.", "r²SCAN+U single point with band energies, 3 runs (60 atoms, 60 k-points, bands at 67 k-points, spin-polarised): 1.8 to 2.3 min each on 16 vCPUs (AMD EPYC), summing to 6.0 min.", "Together these used 11 vCPU-hours."]}}